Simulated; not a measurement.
{"fragment": "Al(CH3)2Cl", "formula": "AlC2H6Cl", "covered_by": "acac*, 4 in the cell, or 2.2 a nm²", "abbreviations": {"acac": "acetylacetonate, C5H7O2"}, "face": "θ-CuAl₂(001)", "about": "Part of a network of reactions for the thermal atomic layer deposition of CuAl2 on itself. The slab was cut from the crystal at rev-vdW-DF2's lattice (a = 6.044, c = 4.870 Å), and is 7.1 Å thick, with its lowest 55% of atoms held and Al outermost. In rev-vdW-DF2 it had the lowest surface energy of 29 endings of 9 low-index faces that aren't polar, each in its smallest cell, at chemical potentials midway between those of the film's equilibria with its two neighbouring solids. In rev-vdW-DF2's tests of this slab with Cl, CO and an adatom, a finer k-mesh than the energies' moved an energy of adsorption by up to 0.07 eV (5.8%), a wider cell (where the site was the same) by 0.02 eV (1.8%), and more held layers by 0.10 eV (8.0%), where the percentages are of those energies' mean size. The film is taken to be this form of the crystal, though it may grow in another, or be amorphous.", "method": "Plane-wave PAW DFT in our DFT code. rev-vdW-DF2 made the structures and vibrations, from starts that learned potentials proposed, and r²SCAN+rVV10, optB88-vdW and RPBE are single points on those structures. optB88-vdW is close kin to rev-vdW-DF2, so their agreement shows little. RPBE has no dispersion, so it binds large fragments too weakly, to the slab and to each other. A star marks what is adsorbed. Energies are electronic, with no zero-point energy unless they say so. PET-MAD ran with D3 dispersion. The slab is Al80Cu30, with its lowest 60 atoms held, in a cell of 1.83 nm² by 27.5 Å, with a dipole correction. Its k-mesh is 2×2 shifted for structures and 3×3 for energies, which are extrapolated from a Gaussian smearing of 0.2 eV. Each energy had a search for lower electronic states. rev-vdW-DF2's also tested for a magnet, and the other methods have spin only where it found one. In a bond or a structure the slab's atoms are marked (s) and the layer's (l), and z is from the slab's highest atom under the layer alone. Atoms count as bonded within 1.22 times the sum of their covalent radii plus 0.1 Å, and hollows of different stacking aren't told apart. Wavenumbers are with the slab held still, so by the reduced mass the stretch of a bond to one of its atoms is too low, by up to about half where that atom is much the lighter. The layer is held still too, so the stretch of a heavy atom's bond to one of its light atoms can be several times too low. The layer's copies are spectators, and whatever the equation names is added to them. Every structure has that same count, which stay whole on the slab but are arranged anew, and its energy is taken against the layer alone, as its own search arranged it, which needn't be the lowest way. What is added can squeeze the spectators into the rest of a small cell, which can cost more than on a wide face at this coverage. Only a metal atom that is added, bare or in a complex, may bond to spectators, and not if one of its ligands is their like. Any other bond to one counts as another species, and so as another step. Whether such a layer would form, or last at a process's temperature, isn't tested here.", "the_layer_alone_in_rev-vdW-DF2": {"copies_by_their_bonds": {"C to 1 Al; O to 1 Al; O to 2 Al": 4}}, "known_errors": ["Against 9 binding energies of H, O and small molecules on Ru, Rh and Ir, derived from measurements, the mean absolute error was 0.33 eV (29% of the mean size) in rev-vdW-DF2, 0.49 (43%) in r²SCAN+rVV10, 0.33 (29%) in optB88-vdW and 0.29 (25%) in RPBE. In rev-vdW-DF2, all of them were too strong. RPBE's error is mostly that of NH₃ and two alkanes, which it binds too weakly or not at all. In rev-vdW-DF2, 7 differences between them of over 0.2 eV (0.61 on average) were 25% off, and 100% had the right sign. So rev-vdW-DF2 missed our pass mark (0.2 eV and 25%, with differences under 50% off and 85% right in sign). Trends between faces are barely tested. No measured case had a halogen, a precursor or a large ligand, or was on Mo or a compound.", "In all 26 whole reactions that were checked against tabulated enthalpies (of metal halides, carbonyls and RuO₄), all four methods put the way from the gaseous precursor to the film too far uphill, by a mean 1.6 to 1.9 eV a molecule (47% to 57% of the mean size). Their spread doesn't show this error, and how it's shared among the steps is unknown.", "That check is of clean faces. Among spectators only two values were checked, water's binding among O on Ru and CO's barrier to burning among O on Rh (with 0.44 of a layer, against the measured 0.5), and the mean absolute error was 0.18 eV (20% of the mean size) in rev-vdW-DF2, 0.33 (37%) in r²SCAN+rVV10, 0.18 (21%) in optB88-vdW and 0.27 (30%) in RPBE. These are too few for a pass.", "A lower arrangement may exist. A fragment that is no step's reactant has seldom had such a start.", "Of 161 random states and tops on covered faces, a search twice as long from another seed found one lower by over 0.1 eV for 29 (18%), by 1.12 eV at most, and only a higher one for 25. It found one for 1 of the 2 that had none.", "In 14 random cases with no spin in the narrower cells, VASP's r²SCAN+rVV10 gave the saddles' heights over their two ends within 0.008 eV of this program's on average (1.0% of their mean size), and 0.04 eV at worst."], "search": "The learned potential PET-MAD relaxed 112 starts, and then 128 changes to the lowest. The starts brought the free molecule down onto the layer or into a hole in it, or took its poses from the clean face, so a lower form may lie behind a barrier. Some were set aside, as a spectator broke up (1 start). Another learned potential relaxed the lowest again. DFT relaxed 5 of the proposed structures.", "reaction": "Al(CH3)2Cl(g) → Al(CH3)2Cl*", "its_energy_eV": {"covered": {"rev-vdW-DF2": -1.51, "r²SCAN+rVV10": -1.57, "optB88-vdW": -1.79, "RPBE": 0.12, "range": "1.91 eV, 153% of their mean size (0.28 eV without RPBE)", "signs": "differ, but only by RPBE's"}, "clean": {"rev-vdW-DF2": -1.33, "r²SCAN+rVV10": -1.44, "optB88-vdW": -1.39, "RPBE": -0.57}}, "rise_from_the_clean_face_eV": {"rev-vdW-DF2": -0.18, "r²SCAN+rVV10": -0.12, "optB88-vdW": -0.41, "RPBE": 0.69, "range": "1.10 eV, 314% of their mean size (0.29 eV without RPBE)", "signs": "differ, but only by RPBE's"}, "entrance": "PET-MAD pressed the molecule through the layer onto the slab and lifted it off in several ways, and DFT relaxed only the highest point of the lowest one or two, with the height of its centre held and springs that keep its bonds from stretching far, which can raise it. A point whose layer then moved by over 0.8 Å is passed over, so the easiest way in may be lower. It lay 5.6 Å from the slab, and at -0.13 eV against the free molecule in rev-vdW-DF2. So no clear barrier over the gas was seen, but the potential may hide one further in. The layer moved by up to 0.8 Å in that relaxation, so a point further in may lie higher.", "in_rev-vdW-DF2": {"bonded": "Cl to 1 Al; Al to a spectator's O", "bonded_on_the_clean_face": "Al to 2 Al; Cl to 1 Al", "bonds_to_the_slab_Å": {"Cl10–Al(s)": [2.54]}, "own_bonds_Å": {"Al1–C2": 1.97, "Al1–C6": 1.96, "Al1–Cl10": 2.31}, "bader_charge_e": -0.04, "bader_charges_e": {"Al1": 2.35, "C2": -0.69, "C6": -0.69, "Cl10": -0.88}, "work_function_eV": {"the_layer_alone": 3.61, "with_it": 3.54}, "wavenumbers_cm-1": "71 83 87 124 136 144 171 185 198 216 282 326 574 584 621 678 686 707 1178 1185 1385 1392 1410 1414 2907 2922 2971 2984 2992 3012", "to_the_nearest_spectators_Å": ["Al1–O(l) 1.89", "H9–H(l) 2.16", "Cl10–C(l) 3.57"], "structure_Å": "Al1 0.00 0.00 3.11; C2 -0.82 0.50 4.83; H3 -1.85 0.86 4.77; H4 -0.22 1.25 5.38; H5 -0.83 -0.41 5.46; C6 1.73 -0.92 3.19; H7 1.63 -1.84 3.79; H8 2.49 -0.29 3.67; H9 2.13 -1.22 2.20; Cl10 -1.47 -1.58 2.29; Al(s) -2.06 -1.81 -0.17; O(l) 0.06 1.45 1.90; H(l) 4.24 -1.26 2.63; C(l) -1.14 -5.13 2.53"}, "notes": ["Some of the clean face's values are from a cell of another width.", "Al(CH3)2Cl* is bound differently on the clean face (Al to 2 Al; Cl to 1 Al), so the two faces' values are of unlike states."], "doubts": ["Some of these results are doubtful; see the notes after them."], "notes_on_the_results": {"doubts": ["Al(CH3)2Cl*, with the layer, moves an atom of the slab by about 1.03 Å, so it doesn't simply lie on the face as that was cut."]}, "run_times": ["a search for a fragment's layers with the learned potential PET-MAD (250 atoms): 6,349 s on 16 vCPUs (AMD EPYC).", "anneals by molecular dynamics, and relaxations with a learned potential, and not DFT (166 atoms): 135 s on one shared H100.", "relaxations with a learned potential, and not DFT, 2 runs (166 to 176 atoms): 3 to 4 s each on one shared H100.", "rev-vdW-DF2 relaxation of a slab in our DFT code, 10 runs (166 to 176 atoms): 133 to 1,119 s each on 16 vCPUs (AMD EPYC, Intel Xeon).", "rev-vdW-DF2 single point on a slab in our DFT code, with a search for lower electronic states, 5 runs (166 to 176 atoms): 59 to 848 s each on 16 vCPUs (AMD EPYC, Intel Xeon).", "a search for a fragment's poses with the learned potential PET-MAD (120 atoms): 1,114 s on 16 vCPUs (AMD EPYC).", "a search for a fragment's poses among spectators with the learned potential PET-MAD (176 atoms): 3,040 s on 16 vCPUs (AMD EPYC).", "r²SCAN+rVV10 single point on a slab in our DFT code, with a search for lower electronic states, 4 runs (166 to 176 atoms): 238 to 396 s each on 16 vCPUs (AMD EPYC, Intel Xeon).", "optB88-vdW single point on a slab in our DFT code, with a search for lower electronic states, 4 runs (166 to 176 atoms): 76 to 255 s each on 16 vCPUs (AMD EPYC, Intel Xeon).", "RPBE single point on a slab in our DFT code, with a search for lower electronic states, 4 runs (166 to 176 atoms): 63 to 156 s each on 16 vCPUs (AMD EPYC).", "a run of our DFT code that needed more memory (176 atoms): 558 s on 16 vCPUs (AMD EPYC).", "rev-vdW-DF2 single point on a slab in our DFT code, with a search for lower electronic states (176 atoms): 299 s on 32 vCPUs (AMD EPYC).", "rev-vdW-DF2 force constants of an adsorbate by finite differences in our DFT code, 2 runs (176 atoms): 1,050 to 2,400 s each on 16 vCPUs (AMD EPYC, Intel Xeon).", "rev-vdW-DF2 relaxation with a molecule's height held in our DFT code, with the learned potential PET-MAD choosing the steps, 2 runs (176 atoms): 660 to 919 s each on 16 vCPUs (Intel Xeon)."]}